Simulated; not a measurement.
{"formula": "C15H6BrNO3", "space_group": "P-1", "property": "spin–orbit splittings at the band edges", "method": {"name": "r²SCAN with spin–orbit coupling", "program": "dft", "known_error": "In our tests on 11 semiconductors with no atom heavier than tellurium, r²SCAN's split-off energies were typically 5% under the measured ones (in Carrier and Wei, arXiv:cond-mat/0403409), while its gaps are usually too narrow, and its spin splittings have had only one test against measurement (Sakano et al., arXiv:1205.3005)."}, "notes": ["The bands, and so the gap, were made self-consistent with spin–orbit coupling, with no atom moved.", "The crystal has an inversion, which with time reversal keeps every level twofold, so no band's spins are split.", "Coordinates of k are in the reciprocal axes of the conventional cell."], "caution": "The crystal's structure or ground state is in some doubt; see the notes after the results.", "values": {"r²SCAN_gap_without_the_coupling_eV": 1.58, "r²SCAN_gap_with_the_coupling_eV": 1.58, "valence_top_at": "Γ", "conduction_bottom_at": "near k = (0.5, 0.5, 0.17)", "valence_spin_splitting_meV": 0, "valence_spin_splitting_coefficient_α_eV_Å": 0, "conduction_spin_splitting_meV": 0, "conduction_spin_splitting_coefficient_α_eV_Å": 0}, "structure": {"cell": {"a": 5.694, "b": 8.803, "c": 12.822, "alpha": 69.47, "beta": 77.56, "gamma": 78.84}, "sites": [["C", "2i", 0.0351, 0.2481, 0.3324], ["C", "2i", 0.0578, 0.268, 0.1372], ["C", "2i", 0.0824, 0.2895, 0.9337], ["C", "2i", 0.0952, 0.7716, 0.2317], ["C", "2i", 0.1053, 0.3127, 0.7394], ["C", "2i", 0.1165, 0.7981, 0.0364], ["C", "2i", 0.1338, 0.8263, 0.8311], ["C", "2i", 0.1456, 0.3066, 0.219], ["C", "2i", 0.1498, 0.8469, 0.6357], ["C", "2i", 0.1694, 0.3296, 0.0192], ["C", "2i", 0.1941, 0.3439, 0.8214], ["C", "2i", 0.2052, 0.8278, 0.1197], ["C", "2i", 0.2335, 0.8591, 0.9178], ["C", "2i", 0.2351, 0.8856, 0.7172], ["C", "2i", 0.4218, 0.9882, 0.6767], ["H", "2i", 0.1656, 0.7949, 0.296], ["H", "2i", 0.1928, 0.3549, 0.6524], ["H", "2i", 0.231, 0.8911, 0.5477], ["H", "2i", 0.3482, 0.4109, 0.8], ["H", "2i", 0.3588, 0.8956, 0.0961], ["H", "2i", 0.3737, 0.4277, 0.1087], ["O", "2i", 0.3254, 0.3945, 0.1929], ["O", "2i", 0.3322, 0.4186, 0.9911], ["O", "2i", 0.4097, 0.9334, 0.8905], ["N", "2i", 0.4319, 0.9249, 0.3685], ["Br", "2i", 0.1528, 0.2968, 0.4418]], "relaxed_in": "r²SCAN+rVV10", "starting_structure": "a measured one from the Crystallography Open Database"}, "ground_state": {"method": "r²SCAN+rVV10", "program": "dft", "energy_above_hull_meV_per_atom": 308, "magnetic_order": "none"}, "notes_on_the_results": {"notes": ["Without the coupling, neither edge is a threefold level that lies clear of the other bands, so no split-off energy is given.", "The remaining notes are on the crystal's structure and ground state.", "In our tests on crystals of molecules, so narrow a gap in r²SCAN+rVV10 was typically 25 to 40% narrower than HSE06's, which may itself be too narrow."]}, "run_times": {"this_property": ["r²SCAN single point, 2 runs (52 atoms): 13 s (24 k-points) and 27 s (80 k-points) on 16 vCPUs (Intel Xeon).", "r²SCAN single point with band energies, 3 runs (52 atoms, 24 k-points): from 13 s (bands at 81 k-points) to 57 s (bands at 67 k-points) on 16 vCPUs, summing to 90 s.", "r²SCAN+SOC single point with band energies (52 atoms, 24 k-points, with a search for the band edges over many further k-points): 33 s on 16 vCPUs (Intel Xeon).", "Together these used 43 vCPU-minutes."]}}